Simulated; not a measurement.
{"formula": "Ca2SnSbO6", "space_group": "P2_1/m", "property": "Mössbauer parameters", "of": {"nucleus": "121Sb"}, "method": {"name": "r²SCAN", "program": "dft", "known_error": "In our tests its isomer shifts missed 16 measured ones by 0.5 mm/s on average, and its quadrupole couplings missed 83 measured ones of various elements, three of them Sb's, by 10% in the median."}, "notes": ["The parameters are for atoms at rest. Velocities are for the γ ray of 37.13 keV. The coupling is eQVzz, for the ground level's tabulated quadrupole moment Q of −543 mb (Stone, IAEA, INDC(NDS)-0833, 2021).", "The isomer shift is against InSb, from the density at the nucleus by a straight line that is fitted to the measured shifts of 16 sites. In our tests that line put InSb itself at +0.47 mm/s, and not at zero. How well it ranks similar crystals hasn't been tested.", "Spin–orbit coupling is left out, which can move the gradients at and beside Sn and Sb. In our tests it moved some heavy elements' by next to nothing, and Bi's in Bi₂Se₃ by over half.", "Where the asymmetry is near 1, the signs and Vzz's axis say little."], "caution": "The crystal's structure or ground state is in some doubt; see the notes after the results.", "values": {"sites": {"Sb": {"isomer_shift_mm_per_s": -1.87, "quadrupole_coupling_mm_per_s": 0.85, "Vzz_1e21_V_per_m2": -1.93, "asymmetry": 0.81, "Vzz_axis": "at 38° to its shortest bond (to O)"}}}, "structure": {"cell": {"a": 5.56, "b": 8.008, "c": 5.771, "beta": 90.08}, "sites": [["Ca", "2e", 0.0153, 0.25, 0.4418], ["Ca", "2e", 0.4836, 0.25, 0.9465], ["Sn", "2a", 0, 0, 0], ["Sb", "2d", 0.5, 0, 0.5], ["O", "2e", 0.6002, 0.25, 0.5369], ["O", "2e", 0.8898, 0.25, 0.0427], ["O", "4f", 0.1943, 0.0573, 0.7022], ["O", "4f", 0.3008, 0.0572, 0.1986]], "relaxed_in": "r²SCAN", "starting_structure": "a calculated one from the Materials Project"}, "ground_state": {"method": "r²SCAN", "program": "dft", "energy_above_hull_meV_per_atom": 112, "magnetic_order": "none"}, "notes_on_the_results": {"notes": ["By Löwdin's projections, Sb's valence shell holds 1.37 s and 1.75 p electrons, of which the p orbital along the axis of Vzz holds 0.59 electrons, and the two across it 0.58 each on average. These counts move charge from anions to cations, so they compare only between sites with like neighbours, and to about 0.03 electron. In our tests an imbalance of under 0.2 electron followed the gradient poorly. In a few test crystals an s electron was worth about −19 mm/s of shift, and a p electron +1.", "The remaining notes are on the crystal's structure and ground state.", "By the formula's charges, its Sb has a partly filled s shell, so in the real crystal those ions may split into two valences and open a gap. In our tests BaBiO₃, SrBiO₃ and BiO₂ were metals with one Bi site, but had gaps in lower forms with two."]}, "run_times": {"this_property": ["r²SCAN single point with electric field gradients, 2 runs (20 atoms): 12 s (350 k-points) and 27 s (720 k-points) on 16 vCPUs (AMD EPYC).", "r²SCAN single point (20 atoms, 350 k-points): 27 s on 16 vCPUs (AMD EPYC).", "Together these used 18 vCPU-minutes."]}}